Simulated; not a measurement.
{"formula": "AuIr(SO4)2", "space_group": "C2/m", "property": "phonon spectrum", "method": {"name": "harmonic phonons by finite displacements in r²SCAN", "program": "Our DFT code for the forces and phonopy 4.13 for the interpolation, with our own scripts for the force constants and sums", "known_error": "In our tests of r²SCAN, 11 of 136 crystals with a measured structure had an imaginary mode, and in 7 crystals whose lowest mode was at 20i to 73i cm⁻¹, VASP's lay within 9 cm⁻¹ of it."}, "notes": ["The force constants are from frozen waves at 6 distinct wavevectors, on a superlattice that is at least 9 Å across.", "The LO–TO splitting is from Born charges and ε∞ found by perturbation theory in our DFT code with r²SCAN.", "The zone's boundary is listed only where a wave doubles the cell.", "The dispersion's lines are in the reciprocal axes of the conventional cell, and run from Γ up to the wave that doubles the primitive cell. A point with * is interpolated, which is least sure for the lowest branches, and can make a real mode imaginary. At ζ = 0 the longitudinal modes have their shift for that direction. On a superlattice under 10 Å across, a low mode with * can be off by half or more, as one was in our test of HfVGe.", "A negative frequency is an imaginary one.", "Wavevectors q are in the reciprocal axes of the conventional cell.", "The values leave out spin–orbit coupling.", "The remaining notes are on the crystal's structure and ground state.", "In our tests on compounds of Rh, Ir, Pd, Pt or Au with oxygen or a halogen, the gap in r²SCAN was typically 30 to 50% narrower than HSE06's, which may itself be too wide."], "caution": "Some of these results are doubtful; see the notes after them.", "structure": {"cell": {"a": 8.089, "b": 5.212, "c": 8.106, "beta": 98.7}, "sites": [["Au", "2a", 0, 0, 0], ["Ir", "2c", 0, 0, 0.5], ["S", "4i", 0.3318, 0, 0.3065], ["O", "4i", 0.2337, 0, 0.14], ["O", "4i", 0.2393, 0, 0.45], ["O", "8j", 0.0581, 0.2684, 0.6836]], "relaxed_in": "r²SCAN", "starting_structure": "a calculated one from the Alexandria database"}, "values": {"has_imaginary_modes": true, "most_imaginary_frequency_cm-1": -114, "most_imaginary_at": "Γ", "highest_frequency_cm-1": 1244, "optical_frequencies_at_gamma_cm-1": [-114, 55, 59, 70, 126, 128, 190, 195, 225, 231, 259, 260, 299, 350, 399, 434, 458, 495, 496, 553, 562, 563, 565, 694, 700, 982, 982, 1016, 1053, 1057, 1116, 1158, 1244], "frequencies_at_zone_boundary_cm-1": {"q = (1, 0, 0)": [-112, 34, 45, 66, 73, 102, 116, 127, 144, 176, 186, 222, 239, 242, 260, 303, 339, 384, 431, 455, 475, 508, 557, 562, 570, 573, 685, 717, 989, 989, 1014, 1060, 1081, 1174, 1175, 1203], "q = (0, 0, 1/2)": [-109, -30, 34, 46, 50, 50, 76, 99, 159, 194, 196, 197, 248, 255, 263, 292, 356, 400, 445, 449, 494, 497, 553, 562, 562, 567, 696, 709, 982, 992, 1015, 1053, 1058, 1117, 1235, 1243], "q = (1, 0, 1/2)": [-105, 48, 49, 54, 87, 90, 116, 129, 150, 157, 177, 233, 236, 248, 254, 302, 350, 372, 443, 445, 474, 508, 555, 563, 570, 573, 687, 716, 989, 990, 1014, 1060, 1087, 1171, 1186, 1187], "q = (1/2, 1/2, 1/2)": [-69, -40, 46, 51, 92, 106, 132, 146, 154, 182, 193, 222, 242, 250, 265, 274, 344, 361, 439, 445, 490, 514, 557, 561, 565, 575, 689, 701, 982, 1000, 1010, 1061, 1090, 1144, 1199, 1201], "q = (1/2, 1/2, 0)": [-57, -48, 46, 53, 86, 114, 116, 144, 156, 187, 198, 228, 230, 243, 275, 281, 336, 366, 431, 450, 490, 514, 556, 562, 564, 576, 688, 702, 980, 994, 1011, 1060, 1089, 1171, 1175, 1208]}, "dispersion_cm-1": {"(ζ, 0, 0)": {"ζ = 0": [-114, 0, 0, 0, 55, 59, 70, 126, 128, 190, 195, 226, 231, 259, 260, 310, 350, 399, 434, 461, 495, 496, 553, 562, 565, 566, 694, 701, 982, 994, 1016, 1053, 1116, 1132, 1199, 1244], "ζ = 1/6*": [-115, -16, -16, 32, 48, 60, 68, 119, 135, 189, 198, 221, 236, 257, 264, 305, 353, 396, 435, 461, 492, 499, 550, 561, 565, 571, 697, 700, 982, 993, 1014, 1054, 1113, 1136, 1199, 1240], "ζ = 1/2*": [-112, -52, 8, 45, 59, 68, 94, 114, 147, 174, 208, 219, 246, 247, 277, 282, 368, 373, 434, 459, 484, 504, 545, 558, 570, 579, 692, 709, 986, 989, 1008, 1056, 1099, 1152, 1201, 1217], "ζ = 1": [-112, 34, 45, 66, 73, 102, 116, 127, 144, 176, 186, 222, 239, 242, 260, 303, 339, 384, 431, 455, 475, 508, 557, 562, 570, 573, 685, 717, 989, 989, 1014, 1060, 1081, 1174, 1175, 1203]}, "(0, ζ, 0)": {"ζ = 0": [-114, 0, 0, 0, 55, 59, 70, 126, 128, 190, 197, 225, 231, 259, 280, 299, 350, 399, 434, 458, 495, 502, 553, 563, 564, 565, 694, 700, 982, 1016, 1053, 1057, 1116, 1131, 1158, 1244], "ζ = 1/2*": [-80, -48, 46, 56, 74, 90, 124, 148, 170, 192, 196, 220, 252, 253, 259, 275, 342, 359, 427, 457, 491, 510, 558, 564, 566, 569, 690, 699, 978, 994, 1005, 1086, 1102, 1152, 1167, 1209], "ζ = 1": [-112, 34, 45, 66, 73, 102, 116, 127, 144, 176, 186, 222, 239, 242, 260, 303, 339, 384, 431, 455, 475, 508, 557, 562, 570, 573, 685, 717, 989, 989, 1014, 1060, 1081, 1174, 1175, 1203]}, "(0, 0, ζ)": {"ζ = 0": [-114, 0, 0, 0, 55, 59, 71, 128, 132, 190, 195, 226, 231, 259, 260, 300, 350, 404, 434, 459, 495, 496, 553, 562, 563, 565, 694, 711, 982, 991, 1016, 1053, 1059, 1116, 1234, 1244], "ζ = 1/4*": [-112, -10, 20, 44, 46, 56, 62, 120, 142, 192, 196, 212, 242, 256, 262, 297, 353, 402, 438, 455, 494, 497, 553, 562, 562, 566, 695, 710, 982, 992, 1015, 1053, 1058, 1117, 1234, 1243], "ζ = 1/2": [-109, -30, 34, 46, 50, 50, 76, 99, 159, 194, 196, 197, 248, 255, 263, 292, 356, 400, 445, 449, 494, 497, 553, 562, 562, 567, 696, 709, 982, 992, 1015, 1053, 1058, 1117, 1235, 1243]}}, "density_of_states": {"bin_width_cm-1": 100, "percent_of_modes": [12, 13, 15, 6, 9, 14, 3, 2, 0, 5, 8, 6, 3], "percent_imaginary": 4.8}, "mean_frequency_cm-1": null, "zero_point_energy_meV_per_atom": null, "vibrational_entropy_J_per_K_mol_atoms": null, "isochoric_heat_capacity_J_per_K_mol_atoms": null}, "ground_state": {"method": "r²SCAN", "program": "our DFT code", "energy_above_hull_meV_per_atom": 68, "magnetic_order": "none"}, "notes_on_the_results": {"notes": ["There are imaginary modes at 6 of the 6 wavevectors that were calculated. The lowest calculated mode is 114i cm⁻¹ at Γ. It has 100% of its kinetic energy on O. O moves furthest. So the crystal would distort at 0 K, unless zero-point motion prevents it. Heat can make such a structure stable, which harmonic phonons can't show.", "The optical frequencies at Γ are without the shift of the longitudinal modes, which takes none above the highest.", "The sums over the modes don't count as values, since they need every mode to be real. With every imaginary mode, which is 4.8% of all, taken as a real one of the same size, the sums over the zone give a mean frequency of 482 cm⁻¹, a zero-point energy of 89.6 meV per atom, and at 298 K an entropy of 20.4 and a heat capacity of 16.4 J/(K·mol of atoms). The lowest gap in the spectrum runs from 310 to 336 cm⁻¹."]}, "run_times": {"this_property": ["Our DFT code, r²SCAN single point, 27 runs (12 atoms, 144 k-points): 15 to 25 s each on 4 vCPUs (AMD EPYC), summing to 10 min.", "Our DFT code, r²SCAN single point, 74 runs (24 atoms, 72 k-points): 10 to 19 s each on 16 vCPUs (AMD EPYC), summing to 18 min.", "Our DFT code, r²SCAN DFPT permittivity and Born charges with their ground state (12 atoms, 96 k-points, further k-points of its own for the field's response): 29 s on 16 vCPUs (AMD EPYC).", "phonopy, phonon spectrum and thermal properties from given force constants (12 atoms): 4 s on 4 vCPUs (AMD EPYC).", "phonopy, phonon density of states from given force constants (12 atoms): 2 s on 4 vCPUs (AMD EPYC).", "phonopy, phonon dispersion from given force constants (12 atoms): 1 s on 4 vCPUs (AMD EPYC).", "Together these used 5.7 vCPU-hours."]}}